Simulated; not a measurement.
{"formula": "La2Al4O9", "space_group": "Pbam", "property": "orbital make-up of the electronic states", "method": {"name": "r²SCAN, with Löwdin's projections of the states", "program": "our DFT code", "known_error": "In our tests on 61 crystals, our DFT code and VASP agreed within 0.05 eV on a centre and 1 point on a share nine times in ten, but another choice of orbitals often changes a share by 10 to 60% of itself, and typically moves a centre by 0.1 eV, or by 0.3 for an early metal's d and 0.7 for a metal's p."}, "notes": ["Our DFT code projects the states on free atoms' orbitals, made orthogonal by Löwdin's method, and our own script averages over energy, so counts and shares are approximate.", "A shell's centre is the mean energy of the middle 80% of its filled states, over all its element's atoms, and its marks are the means around their 10% and 90% points. Its count includes its share of the bonds, so a formally empty shell has one too.", "What a shell has below the lowest energy that is counted, as in the 2s bands of N, O and F, is left out, so its count can be short.", "Energies are from the valence-band top, and states are counted down to −12 eV. A shell may have gaps between its marks, so its centre is a mean and needn't be a level. Weight in a distant band can pull a mark far out, and the centre too.", "The shares of the highest filled and the lowest empty state are means over any states that are degenerate with them. Those within 0.3 eV can differ, since a flatter band nearby can outweigh that state.", "The rest of the states lies in shells that aren't named, such as most elements' outer s, or in no orbital, as between the atoms. Most metals' empty p shells aren't projected on, so their neighbours' counts and shares take in part of that weight.", "The d shell of La is wide enough to take in part of the neighbours' states, so its weight in the filled states can be too high.", "The f shell of La is empty in the free atom, so its count is mixed in from other states, and its weight in the filled states depends much on the projection.", "r²SCAN puts the empty f levels of La too low, so their share of the lowest empty states can be too high.", "The remaining notes are on the crystal's structure and ground state.", "The gap in r²SCAN is typically 20 to 30% too narrow, by our tests."], "values": {"filled_shells": {"La 5d": {"electrons_per_atom": 1.1, "centre_eV": -2.64, "lower_mark_eV": -4.7, "upper_mark_eV": -1.0}, "La 4f": {"electrons_per_atom": 0.2, "centre_eV": -1.66, "lower_mark_eV": -3.9, "upper_mark_eV": -0.6}, "Al 3p": {"electrons_per_atom": 0.7, "centre_eV": -3.32, "lower_mark_eV": -4.8, "upper_mark_eV": -1.7}, "O 2p": {"electrons_per_atom": 5.0, "centre_eV": -2.18, "lower_mark_eV": -4.7, "upper_mark_eV": -0.5}}, "shares_within_0.3_eV_of_the_valence_band_top_percent": {"O 2p": 95, "La 5d": 1, "La 4f": 1, "Al 3p": 1, "the rest": 2}, "shares_within_0.3_eV_of_the_conduction_band_bottom_percent": {"La 5d": 46, "La 4f": 33, "O 2p": 6, "Al 3p": 2, "the rest": 13}, "shares_of_the_highest_filled_state_percent": {"O 2p": 96, "La 4f": 1, "the rest": 2}, "shares_of_the_lowest_empty_state_percent": {"La 5d": 38, "La 4f": 14, "O 2p": 7, "Al 3p": 1, "the rest": 39}}, "structure": {"cell": {"a": 7.639, "b": 8.395, "c": 5.666}, "sites": [["La", "4g", 0.1489, 0.325, 0], ["Al", "4e", 0, 0, 0.2588], ["Al", "4h", 0.1425, 0.6612, 0.5], ["O", "2d", 0, 0.5, 0.5], ["O", "4g", 0.1533, 0.0514, 0], ["O", "4h", 0.1479, 0.0727, 0.5], ["O", "8i", 0.103, 0.782, 0.2499]], "relaxed_in": "r²SCAN", "starting_structure": "a calculated one from the Materials Project"}, "ground_state": {"method": "r²SCAN", "program": "our DFT code", "energy_above_hull_meV_per_atom": 115, "magnetic_order": "none"}, "run_times": {"this_property": ["Our DFT code, r²SCAN single point with density of states (30 atoms, 60 k-points, 560-point k-mesh for the density of states): 43 s on 16 vCPUs (AMD EPYC)."]}}